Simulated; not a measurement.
{"formula": "BiF3", "space_group": "Cmcm", "property": "orbital make-up of the electronic states", "method": {"name": "r²SCAN, with Löwdin's projections of the states", "program": "our DFT code", "known_error": "In our tests on 61 crystals, our DFT code and VASP agreed within 0.05 eV on a centre and 1 point on a share nine times in ten, but another choice of orbitals often changes a share by 10 to 60% of itself, and typically moves a centre by 0.1 eV, or by 0.3 for an early metal's d and 0.7 for a metal's p."}, "notes": ["Our DFT code projects the states on free atoms' orbitals, made orthogonal by Löwdin's method, and our own script averages over energy, so counts and shares are approximate.", "A shell's centre is the mean energy of the middle 80% of its filled states, over all its element's atoms, and its marks are the means around their 10% and 90% points. Its count includes its share of the bonds, so a formally empty shell has one too.", "What a shell has below the lowest energy that is counted, as in the 2s bands of N, O and F, is left out, so its count can be short.", "Energies are from the valence-band top, and states are counted down to −12 eV, or −17 for Bi 6s. A shell may have gaps between its marks, so its centre is a mean and needn't be a level. Weight in a distant band can pull a mark far out, and the centre too.", "The shares of the highest filled and the lowest empty state are means over any states that are degenerate with them. Those within 0.3 eV can differ, since a flatter band nearby can outweigh that state.", "The rest of the states lies in shells that aren't named, such as most elements' outer s, or in no orbital, as between the atoms.", "These states are calculated without spin–orbit coupling, which would split Bi 6p.", "The remaining notes are on the crystal's structure and ground state.", "Without spin–orbit coupling, the gap in r²SCAN of a compound of Pb, Bi or Po can be far wider than the real one, as it is in PbTe and Bi₂Te₃.", "With spin–orbit coupling a gap in r²SCAN is usually too narrow, so it needn't be nearer the real one than the gap without."], "caution": "The crystal's structure or ground state is in some doubt; see the notes after the results.", "values": {"filled_shells": {"Bi 6s": {"electrons_per_atom": 1.9, "centre_eV": -6.78, "lower_mark_eV": -8.9, "upper_mark_eV": -0.2}, "Bi 6p": {"electrons_per_atom": 0.9, "centre_eV": -3.64, "lower_mark_eV": -4.4, "upper_mark_eV": -2.2}, "F 2p": {"electrons_per_atom": 5.6, "centre_eV": -2.28, "lower_mark_eV": -4.2, "upper_mark_eV": -0.9}}, "shares_within_0.3_eV_of_the_valence_band_top_percent": {"F 2p": 73, "Bi 6s": 25, "Bi 6p": 1, "the rest": 1}, "shares_within_0.3_eV_of_the_conduction_band_bottom_percent": {"Bi 6p": 75, "F 2p": 12, "Bi 6s": 1, "the rest": 12}, "shares_of_the_highest_filled_state_percent": {"F 2p": 74, "Bi 6s": 24, "Bi 6p": 1, "the rest": 1}, "shares_of_the_lowest_empty_state_percent": {"Bi 6p": 74, "F 2p": 12, "Bi 6s": 1, "the rest": 13}}, "structure": {"cell": {"a": 3.818, "b": 7.868, "c": 7.248}, "sites": [["Bi", "4c", 0, 0.2494, 0.25], ["F", "4c", 0, 0.968, 0.25], ["F", "8f", 0, 0.3358, 0.5732]], "relaxed_in": "r²SCAN", "starting_structure": "a calculated one from the Alexandria database"}, "ground_state": {"method": "r²SCAN", "program": "our DFT code", "energy_above_hull_meV_per_atom": 10, "magnetic_order": "none"}, "notes_on_the_results": {"notes": ["The remaining notes are on the crystal's structure and ground state.", "The crystal lies 10 meV per atom above another structure of this formula, in space group Pnma."]}, "run_times": {"this_property": ["Our DFT code, r²SCAN single point with density of states (8 atoms, 196 k-points, 2,048-point k-mesh for the density of states): 11 s on 16 vCPUs (AMD EPYC)."]}}